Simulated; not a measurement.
{"reaction": "BH2(NMe2) → BH + HNMe2", "what": "Reductive elimination of H–NMe2 from (dimethylamino)borane, in the gas", "ligands": {"NMe2": "dimethylamido"}, "about": "Each species is calculated as one uncharged molecule in vacuum, in its lowest form found, whatever its form in a real solid, liquid or vapour. Molecules are chosen to fill series, and some have never been made.", "series": ["Reductive elimination of H–NMe2 from MH2(NMe2), in the gas", "Reductive elimination of H–X from BH2X, in the gas"], "method": {"program": "The DFT code, in Gaussian basis sets, with all electrons and scalar relativity (X2C).", "structures": "Shapes, conformers and spins were searched with the learned potential OrbMol-v2. The lowest few of each spin were then relaxed in PBE0-D3(BJ), which also gave the harmonic vibrations. That used x2c-TZVPPall on C and H, and the energies' basis on other atoms.", "energies": "Single points on those structures, each with a search for lower electronic states, in x2c-TZVPPall (quadruple zeta from K on) with added diffuse functions, and with no counterpoise correction. Open shells are unrestricted, and so is a singlet where that lowers it. Each species has the spin that is lowest in ωB97M-V, which is the main method. ωB97M(2) is a double hybrid.", "CCSD(T)": "On restricted Hartree–Fock orbitals, in x2c-TZVPPall, plus MP2's change on going to x2c-QZVPPall with added diffuse functions. Hf to Hg instead have cc-pwCVTZ-PP and cc-pwCVQZ-PP, with core potentials. The valence is correlated, with any shells just under it, and the rest is frozen. It isn't extrapolated to a complete basis.", "thermal_terms": "An ideal gas at 1 bar, of rigid rotors with PBE0-D3(BJ)'s unscaled harmonic vibrations. The entropy of modes under about 100 cm⁻¹ is damped by Grimme's formula. Only one conformer counts, so entropies and free energies of floppy molecules are rough. All the methods share these terms, and the spin–orbit shift.", "charges_and_bond_orders": "Intrinsic charges and spin populations come from the DFT code's own form of intrinsic atomic orbitals, and bond orders are Wiberg–Mayer indices in similar orbitals.", "spin_orbit_coupling": "Only degenerate radicals' first-order lowering is counted, from their PBE0 orbitals, or for a free atom from the DFT code's built-in PBE atom."}, "check_against_measurements": "This reaction counts as unchecked, as the check had too few cases like it. On 16 measured enthalpies of reductive elimination (of H2, CH4, SiH4 or a halogen, mostly from groups 13 and 14), ωB97M-V is off by a mean of 11 kJ/mol (3.7%), and passes the marks that were set beforehand.", "check_of_the_search": "Of 139 random reactions that were searched again, with 2.5 times the effort and other random starts, 0 of 263 species and 2 of 32 saddles came out over 4 kJ/mol lower. The largest fall in a barrier was 41 kJ/mol (13%). The reaction enthalpies moved by a mean of 0.1 kJ/mol (0.04%). That leaves out 1 whose repeat hadn't ended.", "doubts": ["Some of these results are doubtful; see the notes after them."], "products_less_reactants": {"enthalpy_at_298_K_kJ_per_mol": {"ωB97M-V": 511.4, "PBE0-D3(BJ)": 531.4, "r²SCAN-D4": 533.3, "ωB97M(2)": 518.0, "CCSD(T)": 494.0}, "agreement": "The 5 values agree on its sign. They span 39 kJ/mol, or 8% of ωB97M-V's.", "its_parts_kJ_per_mol": {"ωB97M-V electronic energy": 523.5, "spin–orbit shift": 0.0, "PBE0-D3(BJ) zero-point energy": -18.3, "heating to 298 K": 6.2}, "PBE0-D3(BJ)_entropy_at_298_K_J_per_mol_K": 154, "ωB97M-V_Gibbs_energy_at_1_bar_kJ_per_mol": {"298 K": 466, "500 K": 434, "700 K": 403}, "D3(BJ)_dispersion's_part_of_PBE0's_value_kJ_per_mol": 4.9}, "barrier": {"path": "One step, in the reactant's spin, in which a hydrogen moves from the centre to the ligand, which leaves. No other mechanism was searched, and one may be faster.", "search": "It's the lowest found in 16 tries with the learned potential OrbMol-v2, refined in PBE0-D3(BJ). It was followed downhill to both sides in PBE0-D3(BJ) too.", "check_against_measurements": "This reaction counts as unchecked, as the check had too few cases like it. A check on 9 measured activation energies (of β-hydride elimination from alkyls of B, Al and Ga, and of the decay of SiH4, Si2H6 and GeH4) missed its marks, as only 5 gave a saddle in PBE0. With ωB97M-V added for such saddles, 9 of the same cases give one, and ωB97M-V is off by a mean of 10 kJ/mol (6.3%), and most on Si2H6, whose saddle lies under its products. Its changes between like molecules are 83% off, and too few are clear for a verdict.", "notes": ["In enthalpy the saddle lies below the separate products, so parting those takes more than this barrier."], "from_the_separate_reactants_to_the_saddle_without_tunnelling": {"enthalpy_at_298_K_kJ_per_mol": {"ωB97M-V": 440.3, "PBE0-D3(BJ)": 437.1, "r²SCAN-D4": 432.2, "ωB97M(2)": 446.9, "CCSD(T)": 437.9}, "agreement": "The 5 values agree on its sign. They span 15 kJ/mol, or 3% of ωB97M-V's.", "its_parts_kJ_per_mol": {"ωB97M-V electronic energy": 453.0, "spin–orbit shift": 0.0, "PBE0-D3(BJ) zero-point energy": -12.9, "heating to 298 K": 0.3}, "PBE0-D3(BJ)_entropy_at_298_K_J_per_mol_K": 14, "ωB97M-V_Gibbs_energy_at_1_bar_kJ_per_mol": {"298 K": 436, "500 K": 433, "700 K": 431}, "D3(BJ)_dispersion's_part_of_PBE0's_value_kJ_per_mol": -1.0}, "saddle_in_PBE0-D3(BJ)": {"imaginary_wavenumber_cm⁻¹": 1415, "breaking": [{"bond": "B–H", "length_Å": 1.466, "order": 0.41}, {"bond": "B–N", "length_Å": 1.522, "order": 1.08}], "forming": [{"bond": "N–H", "length_Å": 1.178, "order": 0.48}], "moving_hydrogen's_intrinsic_charge_e": 0.26, "centre's_intrinsic_charge_e": -0.33, "atoms_Å": "B 0.000 0.000 0.000; H 1.065 -0.912 0.429; H 0.302 0.910 -0.738; C 0.656 -0.647 2.413; N 0.996 0.016 1.151; C 2.072 1.009 1.301; H -0.083 -1.416 2.194; H 0.216 0.083 3.093; H 1.546 -1.078 2.877; H 2.375 1.354 0.317; H 1.691 1.855 1.878; H 2.928 0.582 1.826"}}, "rates": {"method": "Transition-state theory for this one path, with no tunnelling or recrossing. It's capped where the step or its reverse would outrun the collisions of hard spheres 5 Å across. It's the forward rate alone, in the high-pressure limit, so a small molecule at a reactor's pressure can be far slower, and a surface far faster. The rates aren't checked against measurements, and an error of 10 kJ/mol changes one 8-fold at 300 °C. The methods share their entropies, whose error can be tenfold too, and isn't in the spread.", "200 °C": {"log10_of_the_rate_per_s": {"ωB97M-V": -38.3, "PBE0-D3(BJ)": -40.5, "r²SCAN-D4": -40.7, "ωB97M(2)": -39.0, "CCSD(T)": -36.4}, "spread_across_methods_in_powers_of_ten": 4.3, "in_ωB97M-V": {"set_by": "the products' parting", "ΔH_kJ_per_mol": 512, "log10_of_the_prefactor_of_exp(−ΔH/RT)_per_s": 18.3}}, "300 °C": {"log10_of_the_rate_per_s": {"ωB97M-V": -28.5, "PBE0-D3(BJ)": -30.3, "r²SCAN-D4": -30.5, "ωB97M(2)": -29.1, "CCSD(T)": -26.9}, "spread_across_methods_in_powers_of_ten": 3.6, "in_ωB97M-V": {"set_by": "the products' parting", "ΔH_kJ_per_mol": 512, "log10_of_the_prefactor_of_exp(−ΔH/RT)_per_s": 18.2}}, "400 °C": {"log10_of_the_rate_per_s": {"ωB97M-V": -21.6, "PBE0-D3(BJ)": -23.1, "r²SCAN-D4": -23.3, "ωB97M(2)": -22.1, "CCSD(T)": -20.2}, "spread_across_methods_in_powers_of_ten": 3.1, "in_ωB97M-V": {"set_by": "the products' parting", "ΔH_kJ_per_mol": 512, "log10_of_the_prefactor_of_exp(−ΔH/RT)_per_s": 18.1}}}, "species": [{"species": "BH2(NMe2)", "name": "(dimethylamino)borane", "formula": "C2H8BN", "spin": "singlet", "starts_relaxed": {"by the learned potential": 24, "by DFT, until clearly higher": 1}, "in_PBE0-D3(BJ)": {"bonds_to_the_centre": [{"ligand": "H", "count": 2, "distances_Å": {"B–H": 1.197}, "bond_order": 0.98, "relaxed_force_constant_N_per_m": 369, "ligand's_intrinsic_charge_e": 0.01}, {"ligand": "NMe2", "count": 1, "distances_Å": {"B–N": 1.384}, "bond_order": 1.45, "relaxed_force_constant_N_per_m": 692, "ligand's_intrinsic_charge_e": 0.03}], "angles_degrees": {"H–B–H": [122], "H–B–N": [119]}, "centre's_charge_e": {"intrinsic": -0.04, "Bader": 1.97}, "dipole_moment_D": 1.97, "highest_filled_level_eV": -7.44, "orbital_gap_eV": 7.25, "zero_point_energy_kJ_per_mol": 275.4, "entropy_at_298_K_J_per_mol_K": 289, "strongest_harmonic_infrared_bands_[cm⁻¹,km/mol]": [[1562, 76], [2567, 118], [2648, 147], [3021, 111], [3066, 63]], "atoms_Å": "B 0.000 0.000 0.000; H -0.900 -0.788 0.026; H 0.242 0.659 -0.969; C 0.583 -0.589 2.350; N 0.787 0.154 1.128; C 1.898 1.076 1.204; H -0.262 -1.264 2.235; H 0.385 0.087 3.189; H 1.473 -1.177 2.602; H 2.004 1.605 0.260; H 1.743 1.807 2.005; H 2.831 0.544 1.418"}}, {"species": "BH", "name": "boron monohydride", "formula": "HB", "spin": "singlet", "spins_tried": ["singlet", "triplet"], "starts_relaxed": {"by the learned potential": 18, "by DFT, until clearly higher": 2}, "in_PBE0-D3(BJ)": {"bonds_to_the_centre": [{"ligand": "H", "count": 1, "distances_Å": {"B–H": 1.234}, "bond_order": 1.0, "relaxed_force_constant_N_per_m": 301, "ligand's_intrinsic_charge_e": 0.01}], "centre's_charge_e": {"intrinsic": -0.01, "Bader": 0.68}, "dipole_moment_D": 1.41, "highest_filled_level_eV": -6.81, "orbital_gap_eV": 4.51, "zero_point_energy_kJ_per_mol": 14.1, "entropy_at_298_K_J_per_mol_K": 172, "strongest_harmonic_infrared_bands_[cm⁻¹,km/mol]": [[2352, 261]], "atoms_Å": "B 0.000 0.000 0.000; H -0.679 0.553 0.870"}}, {"species": "HNMe2", "name": "dimethylamine", "formula": "C2H7N", "smiles": "CNC", "spin": "singlet"}], "notes_on_the_results": {"doubts": ["The DFT code warned of the saddle in ωB97M-V (changed spin), so that method's value is less sure.", "The DFT code warned of the saddle in ωB97M(2) (changed spin), so that method's value is less sure.", "The DFT code warned of the saddle in r²SCAN-D4 (changed spin), so that method's value is less sure.", "The DFT code warned of BH in r²SCAN-D4 (unstable start), so that method's value is less sure."]}, "run_times": ["search over shapes, conformers and spins, with the learned potential OrbMol-v2, 3 runs (2 to 12 atoms): 12 to 45 s each on 4 vCPUs (AMD EPYC).", "PBE0-D3(BJ) relaxations and vibrations, in the DFT code, 3 runs (2 to 12 atoms): 17 to 67 s each on 4 vCPUs (AMD EPYC).", "single points in four functionals, with PBE0's charges and bond orders, in the DFT code, 4 runs (2 to 12 atoms): 21 to 105 s each on 4 vCPUs (AMD EPYC).", "CCSD(T) in a triple-zeta basis, and MP2 in a quadruple-zeta one, in the DFT code, 3 runs (10 to 12 atoms): 11 to 47 s each on 8 vCPUs (AMD EPYC).", "CCSD(T) in a triple-zeta basis, and MP2 in a quadruple-zeta one, in the DFT code (2 atoms): 8 s on 4 vCPUs (AMD EPYC).", "search for the saddle point, with the learned potential OrbMol-v2 (12 atoms): 109 s on 4 vCPUs (AMD EPYC).", "PBE0-D3(BJ) saddle search and vibrations, in the DFT code (12 atoms): 194 s on 4 vCPUs (AMD EPYC)."]}